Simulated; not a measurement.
{"material": "amorphous Si₀.₇Zn₀.₃O₁.₇ on 4H-SiC", "family": "amorphous insulators on GaN and silicon carbide", "design": {"channel": "4H-SiC", "host": "Si", "guest": "Zn", "share": 0.3, "nitrogen": 0}, "what": "one cell of amorphous Si₀.₇Zn₀.₃O₁.₇", "formula": "Zn13O75Si31", "method": "Quenched from the melt with the learned potential PET-MAD, which also gave the vibrations, and relaxed with its cell in r²SCAN (our DFT code). The gap with vibrations is from one snapshot, so its difference from the gap at rest is noisy. A gap is at Γ. It passes over one filled level for every 20 anions, and up to as many empty ones that are spread over fewer than ten atoms. The optical permittivity is from r²SCAN in VASP.", "check_against_measurements": {"summary": "Barriers for holes were compared with 18 photoemission values from three groups, mostly of simple oxides on GaN. A change of insulator within one group's values was 0.63 eV off, against 1.03 eV for predicting no change, but among the metal oxides alone it was hardly better than predicting no change. Barriers for electrons failed the same check (1.6 eV off, no better than no change), and oxynitrides, the interface's own dipole and the other properties are unchecked.", "properties": {"barrier for holes": {"bar": "missed, with an error in a change of 0.63 eV, where 0.5 was allowed and predicting no change gives 1.03", "least_change_taken_as_resolved": "0.65 eV"}}, "failed": {"barrier for electrons": "an error in a change of 1.63 eV, against a bar of 0.50 and 1.60 for predicting no change"}}, "known_limit": "Against 12 measured cases on GaN and SiC, ten of this method's conduction edges were within about 0.8 eV, as often high as low. MgO's was about 3 eV too low, and that of an oxide of Al and Ti 1.5 eV too high. So a change in the barrier for electrons between insulators was no better than predicting none.", "caveats": ["By our own rule, a cell is partly crystallised if its cations' strongest Bragg peak is over half a perfect crystal's. Glassy ones have 0.15 to 0.4 of it, and some lie between.", "The hybrid's gaps of these glasses can miss those of real films by about 2 eV either way. Silica's is 9.9 eV against a measured 8.9 (Afanas'ev and Stesmans, 2000), and MgO's barriers on GaN are 2.3 eV for holes and 0.1 for electrons, against a measured 1.2 and 2.8 (Supardan and colleagues, 2019)."], "quench_ps": 13.8, "partly_crystallised": false, "density_g_cm3": 2.747, "optical_permittivity_zz": 2.34, "gap_ev": {"r2scan": 4.211, "hse06": 5.492, "dielectric_dependent_pbe0": 8.104, "dielectric_dependent_pbe0_with_vibrations": 7.927}, "cations": {"Si": {"anions_around": 4.0, "median_bond_angstrom": 1.622}, "Zn": {"anions_around": 3.538, "median_bond_angstrom": 1.947}}, "largest_force_left_ev_angstrom": 0.032, "structure_from_learned_potential": {"lattice_angstrom": [[12.328, 0.0, 0.0], [0.0, 12.328, 0.0], [0.0, 0.0, 12.328]], "sites_fractional": [["O", 0.6945, 0.9998, 0.1376], ["Si", 0.1754, 0.2532, 0.534], ["O", 0.9491, 0.2529, 0.7285], ["O", 0.8315, 0.7762, 0.3906], ["Si", 0.2643, 0.9536, 0.1843], ["O", 0.0226, 0.7741, 0.1906], ["Si", 0.8624, 0.3157, 0.8042], ["O", 0.1584, 0.9166, 0.2612], ["O", 0.3218, 0.0521, 0.2468], ["Si", 0.8964, 0.7168, 0.6568], ["O", 0.1662, 0.5216, 0.6867], ["O", 0.0135, 0.9136, 0.8978], ["O", 0.5069, 0.7149, 0.138], ["O", 0.0218, 0.1592, 0.3316], ["O", 0.3898, 0.7848, 0.9765], ["O", 0.1545, 0.079, 0.8885], ["O", 0.0493, 0.7893, 0.4034], ["O", 0.7422, 0.339, 0.751], ["Si", 0.5696, 0.0933, 0.6224], ["Si", 0.0911, 0.9884, 0.8191], ["O", 0.2995, 0.7152, 0.8077], ["O", 0.569, 0.9851, 0.6979], ["O", 0.9287, 0.8155, 0.5746], ["O", 0.343, 0.8504, 0.1753], ["O", 0.3679, 0.4878, 0.6096], ["Si", 0.7048, 0.7737, 0.3554], ["Zn", 0.9668, 0.6328, 0.1405], ["O", 0.4272, 0.6832, 0.4462], ["Si", 0.7985, 0.0672, 0.1848], ["Si", 0.2335, 0.1033, 0.9902], ["O", 0.7436, 0.3685, 0.0533], ["Si", 0.5781, 0.032, 0.0872], ["O", 0.5506, 0.5118, 0.4978], ["Si", 0.0547, 0.2856, 0.3282], ["Zn", 0.0235, 0.014, 0.2826], ["O", 0.5883, 0.0901, 0.9673], ["O", 0.9096, 0.9939, 0.1685], ["Si", 0.3594, 0.6706, 0.9177], ["O", 0.9577, 0.5664, 0.2973], ["Zn", 0.7584, 0.5784, 0.52], ["O", 0.3142, 0.4105, 0.8048], ["O", 0.2752, 0.608, 0.9984], ["O", 0.4479, 0.1185, 0.574], ["Zn", 0.5829, 0.0282, 0.8342], ["O", 0.5395, 0.577, 0.2922], ["Zn", 0.2839, 0.665, 0.4263], ["O", 0.8018, 0.1721, 0.11], ["Si", 0.981, 0.785, 0.8795], ["O", 0.5919, 0.1878, 0.7183], ["Si", 0.6148, 0.3124, 0.7534], ["Si", 0.1089, 0.7906, 0.2867], ["O", 0.8301, 0.4719, 0.4507], ["O", 0.2215, 0.9939, 0.0679], ["O", 0.9952, 0.622, 0.6407], ["O", 0.6419, 0.8846, 0.357], ["Si", 0.2315, 0.297, 0.1408], ["Si", 0.4077, 0.1997, 0.4799], ["O", 0.1775, 0.7311, 0.6388], ["O", 0.1466, 0.3174, 0.2387], ["O", 0.0921, 0.7209, 0.8411], ["O", 0.1144, 0.5551, 0.1414], ["O", 0.1791, 0.902, 0.768], ["Si", 0.273, 0.4351, 0.6865], ["Zn", 0.9395, 0.8683, 0.0902], ["O", 0.0969, 0.1683, 0.5918], ["O", 0.2768, 0.1939, 0.4739], ["O", 0.9547, 0.3171, 0.0719], ["Zn", 0.0495, 0.5027, 0.7939], ["O", 0.5145, 0.9202, 0.072], ["O", 0.9193, 0.431, 0.8349], ["Si", 0.7586, 0.4828, 0.1167], ["Si", 0.4092, 0.1503, 0.2394], ["Si", 0.9338, 0.8395, 0.4458], ["O", 0.9329, 0.7511, 0.995], ["O", 0.6529, 0.1011, 0.5258], ["O", 0.7764, 0.4639, 0.2453], ["O", 0.0125, 0.0451, 0.7331], ["O", 0.548, 0.3276, 0.8699], ["O", 0.8624, 0.5461, 0.0657], ["Si", 0.4801, 0.4294, 0.5707], ["Si", 0.5982, 0.6385, 0.191], ["O", 0.5527, 0.4, 0.6764], ["Si", 0.4396, 0.8152, 0.092], ["Zn", 0.887, 0.1168, 0.427], ["O", 0.1575, 0.5874, 0.4788], ["O", 0.4633, 0.5993, 0.892], ["O", 0.9403, 0.963, 0.4074], ["Zn", 0.9655, 0.4472, 0.9953], ["O", 0.455, 0.1682, 0.3605], ["O", 0.7828, 0.6623, 0.6384], ["O", 0.8851, 0.1262, 0.5742], ["O", 0.4505, 0.3215, 0.5041], ["O", 0.2541, 0.4085, 0.0753], ["O", 0.3564, 0.1253, 0.9563], ["O", 0.1035, 0.496, 0.9403], ["O", 0.9452, 0.3539, 0.3158], ["Si", 0.1216, 0.6179, 0.6], ["Si", 0.1881, 0.519, 0.0387], ["Si", 0.9817, 0.1475, 0.6543], ["Zn", 0.4737, 0.2107, 0.9335], ["O", 0.1858, 0.2032, 0.0615], ["O", 0.6469, 0.6839, 0.4398], ["O", 0.1098, 0.3222, 0.4436], ["O", 0.6469, 0.5535, 0.1048], ["O", 0.7792, 0.0965, 0.3112], ["O", 0.9004, 0.7663, 0.7788], ["O", 0.8349, 0.2414, 0.9098], ["Si", 0.877, 0.4664, 0.3312], ["Si", 0.1903, 0.7707, 0.7652], ["O", 0.6967, 0.7142, 0.237], ["O", 0.2028, 0.7003, 0.2954], ["Si", 0.8381, 0.2745, 0.0387], ["Zn", 0.6714, 0.022, 0.4031], ["Si", 0.5326, 0.6161, 0.4179], ["Zn", 0.1108, 0.5656, 0.3043], ["O", 0.349, 0.2563, 0.1901], ["Zn", 0.451, 0.4558, 0.8582], ["O", 0.5121, 0.1171, 0.1636], ["O", 0.2243, 0.3306, 0.6266]]}, "structure_after_r2scan": {"lattice_angstrom": [[11.744, 0.255, 0.466], [0.255, 12.491, 0.077], [0.466, 0.077, 12.057]], "sites_fractional": [["O", 0.7114, 0.9755, 0.1291], ["Si", 0.1739, 0.273, 0.513], ["O", 0.9722, 0.2654, 0.7347], ["O", 0.8154, 0.8252, 0.3595], ["Si", 0.2641, 0.9616, 0.1862], ["O", 0.0283, 0.7587, 0.1873], ["Si", 0.8742, 0.3304, 0.8106], ["O", 0.1517, 0.9138, 0.2574], ["O", 0.3171, 0.0505, 0.2612], ["Si", 0.8631, 0.7133, 0.6624], ["O", 0.1613, 0.5323, 0.6962], ["O", 0.9942, 0.9212, 0.8837], ["O", 0.5122, 0.7135, 0.1132], ["O", 0.0673, 0.1607, 0.3157], ["O", 0.3992, 0.7886, 0.9502], ["O", 0.1579, 0.0722, 0.8831], ["O", 0.0321, 0.7929, 0.4024], ["O", 0.7582, 0.3561, 0.7443], ["Si", 0.5703, 0.0923, 0.6368], ["Si", 0.0891, 0.9912, 0.8112], ["O", 0.2912, 0.7057, 0.8022], ["O", 0.538, 0.9947, 0.7168], ["O", 0.8729, 0.8059, 0.5673], ["O", 0.3554, 0.8642, 0.1593], ["O", 0.3701, 0.4784, 0.5992], ["Si", 0.6859, 0.7932, 0.3425], ["Zn", 0.9753, 0.6138, 0.1749], ["O", 0.4219, 0.6913, 0.4881], ["Si", 0.7964, 0.0556, 0.1899], ["Si", 0.2502, 0.0998, 0.9697], ["O", 0.751, 0.3611, 0.09], ["Si", 0.6008, 0.0172, 0.0674], ["O", 0.5695, 0.5236, 0.4964], ["Si", 0.064, 0.2859, 0.3064], ["Zn", 0.013, 0.0279, 0.3059], ["O", 0.6138, 0.0813, 0.9515], ["O", 0.9197, 0.9895, 0.1831], ["Si", 0.3624, 0.6708, 0.9084], ["O", 0.9546, 0.5543, 0.3322], ["Zn", 0.75, 0.5355, 0.567], ["O", 0.3049, 0.3972, 0.7975], ["O", 0.2797, 0.6254, 0.0121], ["O", 0.4561, 0.1458, 0.5806], ["Zn", 0.5076, 0.9791, 0.866], ["O", 0.5239, 0.6101, 0.3013], ["Zn", 0.2877, 0.6862, 0.4285], ["O", 0.7923, 0.1571, 0.1082], ["Si", 0.952, 0.7979, 0.8775], ["O", 0.6196, 0.1892, 0.7095], ["Si", 0.6311, 0.313, 0.7431], ["Si", 0.1082, 0.7884, 0.2844], ["O", 0.8257, 0.4362, 0.4808], ["O", 0.2274, 0.0139, 0.0716], ["O", 0.978, 0.6294, 0.6394], ["O", 0.5929, 0.8887, 0.3388], ["Si", 0.2605, 0.2995, 0.1185], ["Si", 0.4272, 0.2136, 0.4722], ["O", 0.1694, 0.7326, 0.6306], ["O", 0.152, 0.3229, 0.2034], ["O", 0.0705, 0.7225, 0.8366], ["O", 0.1369, 0.5435, 0.1743], ["O", 0.1814, 0.8973, 0.7624], ["Si", 0.2645, 0.4341, 0.6812], ["Zn", 0.9239, 0.8567, 0.1115], ["O", 0.0944, 0.181, 0.5617], ["O", 0.2934, 0.221, 0.457], ["O", 0.9682, 0.2813, 0.0671], ["Zn", 0.0484, 0.5397, 0.8287], ["O", 0.5357, 0.9114, 0.0247], ["O", 0.9299, 0.438, 0.8537], ["Si", 0.7647, 0.4767, 0.1435], ["Si", 0.4162, 0.136, 0.239], ["Si", 0.91, 0.8503, 0.4454], ["O", 0.899, 0.7665, 0.9974], ["O", 0.655, 0.0617, 0.5289], ["O", 0.7633, 0.4726, 0.2781], ["O", 0.0246, 0.0564, 0.7191], ["O", 0.5504, 0.3259, 0.8614], ["O", 0.8841, 0.5264, 0.0934], ["Si", 0.495, 0.4299, 0.5561], ["Si", 0.5981, 0.6486, 0.1894], ["O", 0.5681, 0.3937, 0.6584], ["Si", 0.4492, 0.8164, 0.0664], ["Zn", 0.8139, 0.0902, 0.476], ["O", 0.1634, 0.5828, 0.482], ["O", 0.4638, 0.5875, 0.8758], ["O", 0.9315, 0.9763, 0.44], ["Zn", 0.9901, 0.4184, 0.0146], ["O", 0.4785, 0.1512, 0.3561], ["O", 0.7534, 0.6441, 0.6633], ["O", 0.8692, 0.157, 0.5936], ["O", 0.4822, 0.3305, 0.4735], ["O", 0.2947, 0.4155, 0.0638], ["O", 0.3825, 0.0896, 0.9176], ["O", 0.115, 0.5046, 0.9661], ["O", 0.9397, 0.345, 0.3036], ["Si", 0.1132, 0.6196, 0.6026], ["Si", 0.2078, 0.5239, 0.0564], ["Si", 0.9844, 0.1638, 0.6501], ["Zn", 0.5052, 0.1908, 0.9109], ["O", 0.2343, 0.2197, 0.0197], ["O", 0.6495, 0.7048, 0.4394], ["O", 0.1175, 0.3428, 0.4148], ["O", 0.6536, 0.5509, 0.1164], ["O", 0.7549, 0.0855, 0.3164], ["O", 0.8708, 0.7751, 0.7791], ["O", 0.8258, 0.2547, 0.913], ["Si", 0.8715, 0.4526, 0.3543], ["Si", 0.1823, 0.7683, 0.7588], ["O", 0.696, 0.7268, 0.225], ["O", 0.2126, 0.7056, 0.2999], ["Si", 0.8388, 0.2626, 0.0462], ["Zn", 0.6112, 0.027, 0.3832], ["Si", 0.5358, 0.6368, 0.4323], ["Zn", 0.1196, 0.5477, 0.3364], ["O", 0.3675, 0.2457, 0.184], ["Zn", 0.436, 0.4455, 0.8586], ["O", 0.5168, 0.0837, 0.1569], ["O", 0.2033, 0.3463, 0.6141]]}, "run_times": ["r²SCAN and HSE06 on the channel's crystal in our DFT code (8 atoms): 8 s on 16 vCPUs (Intel Xeon).", "melt, quench and vibrations of the glass with PET-MAD, 6 runs (119 atoms): 2,493 to 3,565 s each on 4 vCPUs (AMD EPYC).", "r²SCAN relaxation of the glass in our DFT code, 6 runs (119 atoms): 314 to 859 s each on 16 vCPUs (AMD EPYC).", "levels of the glass in our DFT code, once with HSE06 and twice with dielectric-dependent PBE0, 6 runs (119 atoms): 268 to 503 s each on 16 vCPUs (AMD EPYC, Intel Xeon).", "melt and quench of the insulator on the channel with PET-MAD, 10 runs (288 atoms): 890 to 1,532 s each on 16 vCPUs (AMD EPYC, Intel Xeon).", "r²SCAN relaxation of the stack in our DFT code, 10 runs (384 atoms): 181 to 526 s each on 16 vCPUs (AMD EPYC, Intel Xeon)."]}